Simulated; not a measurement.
{"formula": "Na4PtO4", "space_group": "C2/m", "property": "relaxed structure and formation energy", "method": {"name": "r²SCAN", "program": "our DFT code", "known_error": "On oxides and halides in our tests, it missed measured formation enthalpies by 0.07 eV per atom and volumes by 1% on average. Its competing phases and elements may have used any of our builds. Put on one zero, their energies agreed within 0.13 meV per atom in nine of ten, but about one magnetic run in fifty ended in another state."}, "notes": ["The values with spin–orbit coupling rest on a further run, with no atom moved and the spins started along c. All the others leave it out. In our tests on six compounds, our DFT code and VASP differed by 0.01 eV per atom on average in the coupling's effect on the formation energy.", "The hull is built from a list of measured and predicted phases of these elements, in the same method. Most of those were relaxed by a learned potential and then loosely by DFT, which in a few left the potential's cell as it was.", "In our tests the cohesive energies of 22 transition metals missed by 0.4 eV per atom on average, and a compound carries its elements' errors in proportion.", "A label such as Na1 counts that element's sites, in the structure's order.", "The formation energy is relative to bcc Na, fcc Pt and O₂ molecules.", "Its gap is called direct or indirect in the zone of the magnetic cell, which is twice as large as the crystal's primitive cell and folds its bands.", "Its two gaps alone don't show whether spin–orbit coupling has inverted the bands.", "The magnetic orders were compared without spin–orbit coupling, which is strong on Pt, and can change which is lowest.", "r²SCAN can choose the wrong magnetic order, or give one to a crystal that really has none."], "caution": "Some of these results are doubtful; see the notes after them.", "structure": {"cell": {"a": 10.154, "b": 4.644, "c": 7.077, "beta": 133.97}, "sites": [["Na", "4i", 0.189, 0, 0.5994], ["Na", "4i", 0.3963, 0, 0.1954], ["Pt", "2a", 0, 0, 0], ["O", "4i", 0.0851, 0, 0.8184], ["O", "4i", 0.2457, 0, 0.3297]], "relaxed_in": "r²SCAN", "before_relaxation": {"source": "a calculated one from the Open Quantum Materials Database", "space_group": "C2/m", "cell": {"a": 7.91, "b": 5.841, "c": 5.517, "beta": 101.87}, "sites": [["Na", "4i", 0.1954, 0, 0.5741], ["Na", "4i", 0.3795, 0, 0.14], ["Pt", "2a", 0, 0, 0], ["O", "8j", 0.1185, 0.2343, 0.2233]]}}, "values": {"formation_energy_eV_per_atom": -1.315, "energy_above_hull_meV_per_atom": 27, "cohesive_energy_eV_per_atom": 3.69, "band_gap_eV": 0.24, "gap_is_direct": false, "least_direct_gap_eV": 0.37, "density_g_per_cm3": 4.85, "volume_Å3_per_atom": 13.34, "magnetic_order": "antiferromagnetic", "kind_of_order_is_decided_in_this_method": true, "net_moment_μB_per_formula_unit": 0.0, "formation_energy_with_spin_orbit_eV_per_atom": -1.327, "band_gap_with_spin_orbit_eV": 0.33, "dimensions_of_bonding": 3, "is_polar": false, "nearest_neighbours_Å": {"Pt–O": 1.89, "Na–O": 2.25}, "neighbours": {"Na1": "5 O at 2.25 to 2.41 Å", "Na2": "5 O (4 at 2.29 to 2.34 and 1 at 2.75 Å) [distorted NaO₅ square pyramid]", "Pt": "4 O (2 at 1.89 and 2 at 1.98 Å) [PtO₄ square]", "O1": "1 Pt at 1.98 Å and 5 Na at 2.25 to 2.41 Å", "O2": "1 Pt at 1.89 Å and 5 Na (4 at 2.29 to 2.37 and 1 at 2.75 Å)"}, "shortest_distances_of_other_pairs_Å": {"Na–Na": 3.04, "Na–Pt": 3.22}, "lowest_mixture_of_other_formulas": [{"formula": "Na2PtO3", "space_group": "Fddd", "share_of_atoms": 0.667, "formation_energy_eV_per_atom": -1.335, "structure_is_from": "the Materials Project"}, {"formula": "Na2O", "space_group": "Fm-3m", "share_of_atoms": 0.333, "formation_energy_eV_per_atom": -1.356, "structure_is_from": "the Materials Project"}], "energy_above_that_mixture_meV_per_atom": 27}, "notes_on_the_results": {"notes": ["A learned potential took the first steps in at least one of the crystal's relaxations, and DFT finished the one that gave this structure. No distortion of lower symmetry was looked for, except any that an order of spins or orbitals brings, so the crystal may be unstable against one.", "Through its 5 O, each Na shares edges with 7 Na and 1 Pt, and corners with 6 Na (Na–O–Na 82 to 167°) and 3 Pt. Through its 4 O, Pt shares edges with 4 Na, and corners with 12 Na.", "Another structure of this formula, one from the Materials Project in space group C2/m too but with its atoms arranged differently, lies 44 meV per atom above the crystal.", "Without a U, the gap in r²SCAN of a compound with moments on an open d shell can be several times too narrow."]}, "run_times": {"relaxation_and_ground_state": ["The learned potential PET-MAD, first guess at the structure, which DFT may not use (9 atoms): 11 s on 4 vCPUs (AMD EPYC).", "Our DFT code, r²SCAN single point, 4 runs (9 atoms): from 18 s (245 k-points, light settings) to 29 s (245 k-points, spin-polarised, light settings) on 4 vCPUs (Intel Xeon), summing to 93 s.", "Our DFT code, r²SCAN single point, 32 runs (spin-polarised): from 5 s (9 atoms, 294 k-points, light settings) to 67 s (36 atoms, 80 k-points, light settings) on 16 vCPUs, summing to 9.0 min.", "Our DFT code, r²SCAN relaxation, 14 runs (spin-polarised): from 22 s (18 atoms, 160 k-points, 3 steps) to 5.8 min (36 atoms, 80 k-points, 19 steps) on 16 vCPUs (Intel Xeon), summing to 22 min.", "Our DFT code, r²SCAN single point, 11 runs (spin-polarised, light settings): from 51 s to 7.2 min (both of those: 18 atoms, 256 k-points) on 4 vCPUs (Intel Xeon), summing to 29 min.", "Our DFT code, r²SCAN single point, 5 runs (spin-polarised): from 93 s (18 atoms, 1,008 k-points) to 5.8 min (36 atoms, 504 k-points) on 16 vCPUs (Intel Xeon), summing to 16 min.", "Our DFT code, r²SCAN relaxation, 3 runs (18 atoms, spin-polarised): from 29 s (112 k-points, 2 steps) to 74 s (640 k-points, 2 steps) on 16 vCPUs (Intel Xeon), summing to 2.7 min.", "Our DFT code, r²SCAN single point with band energies, 2 runs (18 atoms, 640 k-points, spin-polarised): 2.2 min (bands at 66 k-points) and 2.5 min (bands at 312 k-points) on 16 vCPUs (Intel Xeon).", "Our DFT code, r²SCAN single point with band energies (18 atoms, 60 k-points, bands at 14 k-points, spin-polarised): 2.0 min on 4 vCPUs (Intel Xeon).", "Our DFT code, r²SCAN+SOC single point with band energies (18 atoms, 60 k-points, bands at 14 k-points): 5.1 min on 4 vCPUs (Intel Xeon).", "Our DFT code, r²SCAN+SOC single point with band energies (18 atoms, 60 k-points, with a search for the band edges over many further k-points): 20 min on 16 vCPUs (Intel Xeon).", "Together these used 22 vCPU-hours."]}}